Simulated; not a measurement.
{"formula": "Sc2RuGeSi", "space_group": "C2/m", "property": "Bader charges", "method": {"name": "r²SCAN, with Bader's analysis of the density", "program": "our DFT code", "known_error": "In our tests on over 100 crystals, our DFT code's and VASP's mean charges of an element differed by 0.01 e in the median, and by about 0.3 e at most, in perchlorates, where our DFT code's match a calculation with all the electrons."}, "notes": ["A Bader charge is not an oxidation state: in a salt it's usually smaller, and in an alloy it also counts how the atoms share the space.", "Our own script averages the atoms' charges, and gives any maximum of the density on a bond between two like atoms of a non-metal or metalloid to those atoms.", "Electrons between the atoms, as in an electride, count as an atom's unless the density has a maximum there."], "structure": {"cell": {"a": 10.114, "b": 4.068, "c": 9.608, "beta": 117.87}, "sites": [["Sc", "4i", 0.0026, 0, 0.1712], ["Sc", "4i", 0.1826, 0, 0.6138], ["Ru", "4i", 0.2677, 0, 0.1266], ["Ge", "4i", 0.4791, 0, 0.6225], ["Si", "4i", 0.3603, 0, 0.9365]], "relaxed_in": "r²SCAN", "starting_structure": "a calculated one, made by putting other elements into a structure from the Materials Project or the Crystallography Open Database and relaxing it with the learned potential PET-OMat"}, "values": {"mean_charges_e": {"Sc": 1.56, "Ru": -1.47, "Ge": -1.48, "Si": -0.17}, "mean_basin_volumes_Å3": {"Sc": 11.6, "Ru": 22.0, "Ge": 26.7, "Si": 15.5}}, "ground_state": {"method": "r²SCAN", "program": "our DFT code", "energy_above_hull_meV_per_atom": 2, "magnetic_order": "none"}, "run_times": {"this_property": ["Our DFT code, r²SCAN single point with Bader charges (10 atoms, 540 k-points): 17 s on 16 vCPUs (AMD EPYC)."]}}